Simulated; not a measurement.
{"step": "SiH2F* → SiH2* + F*", "face": "CoSi(100)", "about": "Part of a network of reactions for the thermal atomic layer deposition of CoSi on itself. The slab was cut from the crystal at rev-vdW-DF2's lattice (a = 4.419 Å), and is 7.5 Å thick, with its lowest 50% of atoms held and Co and Si outermost. In rev-vdW-DF2 it had the lowest surface energy, by only 1 to 3%, of 29 endings of 6 low-index faces that aren't polar, each in its smallest cell, at chemical potentials midway between those of the film's equilibria with its two neighbouring solids. In rev-vdW-DF2's tests of this slab with Cl, CO and an adatom, a finer k-mesh than the energies' moved an energy of adsorption by up to 0.008 eV (0.5%), a wider cell (where the site was the same) by 0.005 eV (0.3%), and more held layers by 0.01 eV (0.7%), where the percentages are of those energies' mean size. The clean slab has no moment in rev-vdW-DF2, but r²SCAN+rVV10 has a magnetic state that is 20 meV an atom lower, which isn't used.", "method": "Plane-wave PAW DFT in our DFT code. rev-vdW-DF2 made the structures and vibrations, from starts that learned potentials proposed, and r²SCAN+rVV10, optB88-vdW and RPBE are single points on those structures. optB88-vdW is close kin to rev-vdW-DF2, so their agreement shows little, and RPBE has no dispersion, so it binds large fragments too weakly. A star marks what is adsorbed. Each fragment is alone in its cell on a clean face, where a film that grows is crowded and rough. Energies are electronic, with no zero-point energy unless they say so. The slab is Co48Si48, with its lowest 48 atoms held, in a cell of 1.17 nm² by 22.5 Å, with a dipole correction. Its k-mesh is 2×2 shifted for structures and 3×3 for energies, which are extrapolated from a Gaussian smearing of 0.2 eV. Each energy had a search for lower electronic states. rev-vdW-DF2's also tested for a magnet, and the other methods have spin only where it found one. Wavenumbers are with the slab held still, so by the reduced mass the stretch of a bond to one of its atoms is too low, by up to about half where that atom is much the lighter. Reactants and products are each at their lowest found, and apart, from runs that aren't among those timed here. Atoms count as bonded within 1.22 times the sum of their covalent radii plus 0.1 Å, and hollows of different stacking aren't told apart.", "search": "The learned potential PET-MAD began 18 scans and 40 guesses with the bonds half made, and refined the lowest, which it also tried at 24 other places. Another learned potential climbed from 32 copies of the lowest tops. DFT tried 3 of the lowest paths, and a lower one may exist. Moves between sites and conformers are taken to be faster than the step. One calculator jumped between all these structures, which is the likely cause of any warning on its trajectory's energy.", "known_errors": ["Against 15 barriers of small molecules on Ru, Rh, Ir and NiAl, derived from measurements (three are those of functionals that match molecular beams, one of them RPBE), the mean absolute error was 0.41 eV (46% of the mean size) in rev-vdW-DF2, 0.50 (55%) in r²SCAN+rVV10, 0.35 (39%) in optB88-vdW and 0.16 (18%) in RPBE. On average rev-vdW-DF2 put the 7 from the gas 0.56 eV (77%) too low, the 5 splittings on the surface 0.29 eV (31%) too low and the 3 recombinations 0.28 eV (22%) too high. In rev-vdW-DF2, 29 differences between them of over 0.2 eV (0.87 on average) were 58% off, and 86% had the right sign. So rev-vdW-DF2 missed our pass mark (0.2 eV and 25%, with differences under 50% off and 85% right in sign). RPBE met it. Trends between faces are barely tested. No measured case had a halogen, a precursor or a large ligand, or was on Mo or a silicide.", "A random 162 steps were searched again on PET-MAD alone, about three times as hard and from another seed. In rev-vdW-DF2 its top was over 0.1 eV lower (about 14% of a typical barrier) in 24, and that much higher in 11. Only 10 of the lower ones were converged saddles that lead to the products, and those were at most 0.5 eV lower.", "As a test of the program alone, VASP made r²SCAN+rVV10 single points on the same structures for 1099 steps of smaller fragments without spin. Its barriers differed from our DFT code's by a mean 0.004 eV (0.6% of their mean size), and by at most 0.03."], "outcome": "The top is a saddle that was converged on DFT's forces, with a negative curvature along its mode. DFT relaxations from its two sides gave the structures before and after it. Those could stop at 0.05 eV/Å, so either may be a shelf and no true minimum.", "top_above_the_reactants_eV": {"rev-vdW-DF2": 0.5, "r²SCAN+rVV10": 0.54, "optB88-vdW": 0.51, "RPBE": 0.57, "range": "0.07 eV, 13% of their mean size (0.04 eV without RPBE)"}, "reaction_energy_eV": {"rev-vdW-DF2": 0.34, "r²SCAN+rVV10": 0.3, "optB88-vdW": 0.34, "RPBE": 0.34, "range": "0.04 eV, 12% of their mean size (0.04 eV without RPBE)", "signs": "agree"}, "rates": {"about": "By transition-state theory, at kT/h over the highest in free energy of the top and the two sides, with no tunnelling, diffusion or count of equivalent paths. Where two fragments meet, a constant is per site, and is to be multiplied by both coverages. The adsorbate's atoms vibrate harmonically on a rigid slab, with imaginary modes and those under 50 cm⁻¹ raised to that, which understates the entropy of what is loosely bound.", "°C": [200, 300, 400], "forward": {"rev-vdW-DF2_zero_point_change_to_the_top_eV": -0.04, "rev-vdW-DF2_prefactor_over_the_top_at_300_°C_per_s": "2.9e+12", "log10_rate_constant_per_s": {"rev-vdW-DF2": [7.5, 8.4, 9.0], "r²SCAN+rVV10": [7.1, 8.1, 8.7], "optB88-vdW": [7.4, 8.3, 8.9], "RPBE": [6.8, 7.8, 8.5], "range": [0.7, 0.6, 0.5], "range_without_RPBE": [0.4, 0.3, 0.3]}}, "backward": {"rev-vdW-DF2_zero_point_change_to_the_top_eV": 0.0, "rev-vdW-DF2_prefactor_over_the_top_at_300_°C_per_s": "2.8e+12", "log10_rate_constant_per_s": {"rev-vdW-DF2": [10.7, 11.0, 11.2], "r²SCAN+rVV10": [9.9, 10.4, 10.7], "optB88-vdW": [10.6, 10.9, 11.2], "RPBE": [10.0, 10.4, 10.7], "range": [0.8, 0.6, 0.5], "range_without_RPBE": [0.8, 0.6, 0.5]}}}, "in_rev-vdW-DF2": {"apart": {"SiH2F*": "Si to 2 Co and 2 Si; H to 1 Co", "F*": "F to 1 Si", "SiH2*": "Si to 2 Co and 1 Si; H to 1 Co"}, "along_the_path": {"before": {"eV_against_the_top_on_the_structures_mesh": -0.47, "parting_F1–Si2_Å": 1.64, "bonded": "Si to 2 Co and 2 Si; H to 1 Co"}, "top": {"eV_against_the_top_on_the_structures_mesh": 0.0, "parting_F1–Si2_Å": 2.08, "bonded": "F to 1 Si; Si to 2 Co and 1 Si; H to 1 Co"}, "after": {"eV_against_the_top_on_the_structures_mesh": -0.14, "parting_F1–Si2_Å": 2.83, "bonded": "F to 1 Si; Si to 2 Co and 1 Si; H to 1 Co"}}, "at_the_top": {"bonds_to_the_slab_Å": {"F1–Si(s)": [1.81], "Si2–Co(s)": [2.23, 2.26], "Si2–Si(s)": [2.43], "H4–Co(s)": [1.61]}, "own_bonds_Å": {"F1–Si2": 2.08, "Si2–H3": 1.48, "Si2–H4": 1.73}, "bader_charge_e": -0.37, "bader_charges_e": {"F1": -0.88, "Si2": 1.56, "H3": -0.61, "H4": -0.44}, "work_function_eV": {"clean": 4.79, "with_it": 4.77}, "d_band_centre_of_the_bonded_atoms_when_clean_eV": -1.2, "largest_move_of_a_slab_atom_Å": 0.21, "wavenumbers_cm-1": "163i 135 190 208 335 404 487 541 742 937 1583 2191", "structure_Å": "F1 0.00 0.00 1.73; Si2 -1.48 -1.40 1.29; H3 -1.17 -1.96 2.63; H4 -2.95 -0.56 1.61; Si(s) 0.73 0.14 0.08; Co(s) -0.85 -1.45 -0.85; Si(s) -2.51 -3.15 -0.05; Co(s) -3.29 -0.85 0.07"}}, "run_times": ["a search for a fragment's poses with the learned potential PET-MAD (100 atoms): 333 s on 16 vCPUs (Intel Xeon).", "a search for a step's saddles with the learned potential PET-MAD (100 atoms): 448 s on 16 vCPUs (Intel Xeon).", "rev-vdW-DF2 search for a saddle and its ends in our DFT code, with the learned potential PET-MAD choosing the steps (100 atoms): 643 s on 16 vCPUs (AMD EPYC).", "rev-vdW-DF2 relaxation of a slab in our DFT code (96 atoms): 26 s on 16 vCPUs (AMD EPYC).", "rev-vdW-DF2 single point on a slab in our DFT code, with a search for lower electronic states, 3 runs (96 to 100 atoms): 20 to 420 s each on 16 vCPUs (AMD EPYC).", "r²SCAN+rVV10 single point on a slab in our DFT code, with a search for lower electronic states, 2 runs (96 to 100 atoms): 140 to 327 s each on 16 vCPUs (AMD EPYC, Intel Xeon).", "optB88-vdW single point on a slab in our DFT code, with a search for lower electronic states, 2 runs (96 to 100 atoms): 38 to 51 s each on 16 vCPUs (AMD EPYC).", "RPBE single point on a slab in our DFT code, with a search for lower electronic states, 2 runs (96 to 100 atoms): 33 to 112 s each on 16 vCPUs (AMD EPYC, Intel Xeon).", "searches for saddles and their ends with a learned potential, and not DFT (100 atoms): 17 s on one shared H100.", "rev-vdW-DF2 force constants of an adsorbate by finite differences in our DFT code (100 atoms): 1,190 s on 16 vCPUs (Intel Xeon)."]}